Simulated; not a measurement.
{"formula": "Zn3Al4Cr2O12", "space_group": "C2/m", "property": "effective masses", "method": {"name": "r²SCAN+U without spin–orbit coupling or phonons, as the bare bands' conductivity masses, averaged over each edge's carriers at 300 K", "program": "The DFT code and BoltzTraP2 26.3.1"}, "notes": ["A carrier's mass is the harmonic mean over directions.", "The distance to the next band is the least at one k-point, among the states within 0.1 eV of the edge.", "A density-of-states mass is that of one band with both spins which would hold as many carriers.", "The moments are held in their order, which a real crystal may have lost at 300 K. Another order, even of nearly the same energy, can halve or double a heavy mass.", "Values are capped at 50 mₑ. A heavier mass is only rough, and the interpolation's noise can make it far too light.", "The calculated cell is nearly 3 copies of a smaller one. That folds the bands, so the next band can be the same one, brought from another wavevector.", "These masses can depend strongly on the U, and with the same U two codes differed by a quarter in one of our tests. Real carriers in such a crystal may hop as small polarons, which are left out.", "The remaining notes are on the crystal's structure and ground state.", "In our tests on oxides, the gap in r²SCAN with a U missed measured ones by 0.5 eV on average, and was about as often too wide as too narrow.", "r²SCAN+U can choose the wrong magnetic order, or give one to a crystal that really has none."], "caution": "Some of these results are doubtful; see the notes after them.", "values": {"electron_mass_mₑ": 1.9, "electron_masses_by_direction_mₑ": {"at 5° from the normal to the ab plane": 1.3, "at 5° from a": 2.1, "along b": 2.8}, "electron_density_of_states_mass_mₑ": 1.2, "effective_density_of_conduction_states_at_300_K_per_cm3": 3.3e+19, "distance_to_the_next_conduction_band_of_its_spin_eV": 0.12, "distance_to_the_conduction_bottom_of_the_other_spin_eV": 0.11, "hole_mass_mₑ": 7.3, "hole_masses_by_direction_mₑ": {"along b": 2.9, "at 21° from [101]": 19, "at 21° from c": "over 50"}, "hole_density_of_states_mass_mₑ": 6.5, "effective_density_of_valence_states_at_300_K_per_cm3": 4.1e+20, "distance_to_the_next_valence_band_of_its_spin_eV": 0.07, "distance_to_the_valence_top_of_the_other_spin_eV": 0.06}, "structure": {"cell": {"a": 19.147, "b": 5.739, "c": 8.178, "beta": 114.7}, "sites": [["Zn", "4i", 0.0836, 0, 0.7117], ["Zn", "4i", 0.2488, 0, 0.6237], ["Zn", "4i", 0.4167, 0, 0.0422], ["Al", "4e", 0.25, 0.25, 0], ["Al", "4i", 0.1669, 0, 0.1654], ["Al", "8j", 0.0846, 0.2493, 0.3321], ["Cr", "2a", 0, 0, 0], ["Cr", "2d", 0, 0.5, 0.5], ["Cr", "4i", 0.3328, 0, 0.3338], ["O", "4i", 0.0114, 0, 0.2527], ["O", "4i", 0.1584, 0, 0.3916], ["O", "4i", 0.176, 0, 0.9396], ["O", "4i", 0.3226, 0, 0.0816], ["O", "4i", 0.3434, 0, 0.5864], ["O", "4i", 0.4891, 0, 0.7328], ["O", "8j", 0.0838, 0.2668, 0.5636], ["O", "8j", 0.0865, 0.2248, 0.1015], ["O", "8j", 0.247, 0.2262, 0.2296]], "relaxed_in": "r²SCAN+U (U = 1 eV on Cr)", "starting_structure": "a calculated one from the Materials Project"}, "ground_state": {"method": "r²SCAN+U", "program": "dft", "energy_above_hull_meV_per_atom": 2, "magnetic_order": "ferrimagnetic"}, "notes_on_the_results": {"notes": ["Holes: 2.88 mₑ along b, 19.3 at 21° from [101] and 100 at 21° from c, with a harmonic mean of 7.33. Their density-of-states mass, that of one band with both spins which would hold as many carriers as all their valleys do, is 6.46 mₑ. At the edge's own wavevector, the next band of its spin lies 0.14 eV lower. Among the states within 0.1 eV of the edge, that vertical distance falls to about 0.07 eV. The other spin's edge lies about 0.06 eV lower.", "The remaining notes are on the crystal's structure and ground state.", "Its opposed Cr moments are equal, as in an antiferromagnet, and it counts as ferrimagnetic only because no symmetry relates their sites."], "on_the_method": {"known_error": "We have no test on magnets or on bands as narrow as its holes', whose masses depend strongly on the functional and the U, and whose real carriers often hop as small polarons."}}, "run_times": {"this_property": ["r²SCAN+U single point with band energies, 8 runs (42 atoms, 120 k-points, spin-polarised): from 35 s (bands at 1 k-point) to 2.2 min (bands at 279 k-points) on 16 vCPUs (AMD EPYC), summing to 13 min.", "BoltzTraP2, band interpolation and Boltzmann transport (42 atoms, 19 bands, 433 irreducible k-points): 9 s on 4 vCPUs (Intel Xeon).", "Together these used 3.5 vCPU-hours."]}}